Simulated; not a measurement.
{"formula": "SrPt4In6", "space_group": "I-42m", "property": "orbital make-up of the electronic states", "method": {"name": "r²SCAN, with Löwdin's projections of the states", "program": "our DFT code", "known_error": "In our tests on 61 crystals, our DFT code and VASP agreed within 0.05 eV on a centre and 1 point on a share nine times in ten, but another choice of orbitals often changes a share by 10 to 60% of itself, and typically moves a centre by 0.1 eV, or by 0.3 for an early metal's d and 0.7 for a metal's p."}, "notes": ["Our DFT code projects the states on free atoms' orbitals, made orthogonal by Löwdin's method, and our own script averages over energy, so counts and shares are approximate.", "A shell's centre is the mean energy of the middle 80% of its filled states, over all its element's atoms, and its marks are the means around their 10% and 90% points. Its count includes its share of the bonds, so a formally empty shell has one too.", "Energies are from the Fermi level, and states are counted down to −12 eV, or −17 for In 5s and In 5p. A shell may have gaps between its marks, so its centre is a mean and needn't be a level. Weight in a distant band can pull a mark far out, and the centre too.", "Densities of states are of both spins, and are converged to about 5%, except beside narrow peaks and in dips. Those at the Fermi level are averaged over about 0.1 eV, so beside a steep edge they take in its tail.", "The rest of the states lies in shells that aren't named, such as most elements' outer s, or in no orbital, as between the atoms. Most metals' empty p shells aren't projected on, so their neighbours' counts and shares take in part of that weight.", "The empty d shell of Sr is projected on for the shares, and not for the counts.", "The d shell of Sr is wide enough to take in part of the neighbours' states, so its weight at the Fermi level can be too high.", "These states are calculated without spin–orbit coupling, which would split In 5p and Pt 5d."], "values": {"filled_shells": {"Pt 5d": {"electrons_per_atom": 9.0, "centre_eV": -3.3, "lower_mark_eV": -5.1, "upper_mark_eV": -2.0}, "In 5s": {"electrons_per_atom": 1.2, "centre_eV": -5.47, "lower_mark_eV": -8.2, "upper_mark_eV": -1.5}, "In 5p": {"electrons_per_atom": 2.0, "centre_eV": -3.05, "lower_mark_eV": -7.0, "upper_mark_eV": -0.3}}, "states_at_the_fermi_level_per_eV_per_atom": 0.44, "mean_states_per_eV_per_atom_in_ranges_from_the_fermi_level": {"−1.5 to 0 eV": 0.42, "−0.3 to 0 eV": 0.55, "0 to 0.3 eV": 0.24, "0 to 1.5 eV": 0.23}, "shares_at_the_fermi_level_percent": {"In 5p": 61, "Pt 5d": 17, "Sr 4d": 9, "In 5s": 6, "the rest": 7}, "states_at_the_fermi_level_per_eV_per_atom_of_its_element": {"Sr 4d": 0.43, "Pt 5d": 0.2, "In 5s": 0.051, "In 5p": 0.5}}, "structure": {"cell": {"a": 7.05, "c": 9.985}, "sites": [["Sr", "2a", 0, 0, 0], ["Pt", "8i", 0.1761, 0.1761, 0.4229], ["In", "4c", 0, 0.5, 0], ["In", "8i", 0.1739, 0.1739, 0.7045]], "relaxed_in": "r²SCAN", "starting_structure": "a calculated one from the Alexandria database"}, "ground_state": {"method": "r²SCAN", "program": "our DFT code", "energy_above_hull_meV_per_atom": 15, "magnetic_order": "none"}, "notes_on_the_results": {"notes": ["Within 1.5 eV of the Fermi level the density of states, per eV and atom and averaged over about 0.1 eV, is highest (0.58) at −0.10 eV. It stays above half of that from −0.33 to +0.08 eV. Within 1.5 eV of the Fermi level it is lowest (0.16) at +0.35 eV."]}, "run_times": {"this_property": ["Our DFT code, r²SCAN single point with density of states, 2 runs (11 atoms, 7×7×7 k-mesh, 13×13×13 k-mesh for the density of states): 47 to 56 s each on 16 vCPUs (AMD EPYC).", "Of these, the runs added for the analysis of the shells (methods run: r²SCAN) used 13 vCPU-minutes.", "Of these, the runs added for the analysis of the Fermi level (methods run: r²SCAN) used 15 vCPU-minutes.", "A calculation may also rest on runs that weren't added for it."]}}